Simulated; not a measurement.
{"formula": "MoNiRu", "space_group": "P2_1/m", "property": "relaxed structure and formation energy", "method": {"name": "r²SCAN", "program": "dft", "known_error": "On alloys and other crystals with few anions or none in our tests, it missed measured formation enthalpies by 0.05 eV per atom and volumes by 1.5% on average. Its competing phases and elements may have used any of our builds. Put on one zero, their energies agreed within 0.13 meV per atom in nine of ten, but about one magnetic run in fifty ended in another state."}, "notes": ["A learned potential took the relaxation's first steps, and DFT finished it. No distortion of lower symmetry was looked for, except any that an order of spins or orbitals brings, so the crystal may be unstable against one.", "The hull is built from a list of measured and predicted phases of these elements, in the same method. Most of those were relaxed by a learned potential and then loosely by DFT, which in a few left the potential's cell as it was.", "In our tests the cohesive energies of 22 transition metals missed by 0.4 eV per atom on average, and a compound carries its elements' errors in proportion.", "The states at the Fermi level are averaged over about 0.1 eV.", "The formation energy is relative to bcc Mo, ferromagnetic fcc Ni and hcp Ru.", "Our list of phases has no other structure of this formula, so none was compared."], "values": {"formation_energy_eV_per_atom": -0.024, "energy_above_hull_meV_per_atom": 22, "cohesive_energy_eV_per_atom": 5.55, "band_gap_eV": 0.0, "states_at_fermi_level_per_eV_per_atom": 0.77, "unenhanced_sommerfeld_coefficient_mJ_per_K2_per_mol_of_atoms": 1.81, "density_g_per_cm3": 10.74, "volume_Å3_per_atom": 13.18, "magnetic_order": "none", "dimensions_of_bonding": 3, "is_polar": false, "nearest_neighbours_Å": {"Ni–Ni": 2.53, "Mo–Ru": 2.58}, "neighbours": {"Mo": "5 Ru at 2.58 to 2.81 Å, 5 Ni at 2.59 to 2.75 Å and 2 Mo at 2.71 Å [anticuboctahedron]", "Ni": "2 Ni at 2.53 Å, 5 Mo at 2.59 to 2.75 Å and 5 Ru at 2.60 to 2.73 Å [anticuboctahedron]", "Ru": "5 Mo at 2.58 to 2.81 Å, 5 Ni at 2.60 to 2.73 Å and 2 Ru at 2.67 Å [anticuboctahedron]"}, "lowest_mixture_of_other_formulas": [{"formula": "MoNi3", "space_group": "Pmmn", "share_of_atoms": 0.444, "formation_energy_eV_per_atom": -0.054, "structure_is_from": "the Materials Project"}, {"formula": "MoRu3", "space_group": "P6_3/mmc", "share_of_atoms": 0.444, "formation_energy_eV_per_atom": -0.05, "structure_is_from": "the Materials Project"}, {"formula": "Mo", "share_of_atoms": 0.111}], "energy_above_that_mixture_meV_per_atom": 22}, "structure": {"cell": {"a": 4.604, "b": 4.241, "c": 4.634, "beta": 119.1}, "sites": [["Mo", "2e", 0.177, 0.25, 0.182], ["Ni", "2e", 0.4926, 0.25, 0.8471], ["Ru", "2e", 0.8189, 0.25, 0.4887]], "relaxed_in": "r²SCAN", "before_relaxation": {"source": "a calculated one from the Alexandria database", "space_group": "P2_1/m", "cell": {"a": 4.655, "b": 4.29, "c": 4.676, "beta": 119.33}, "sites": [["Mo", "2e", 0.1766, 0.25, 0.1816], ["Ni", "2e", 0.4939, 0.25, 0.8462], ["Ru", "2e", 0.8204, 0.25, 0.4902]]}}, "notes_on_the_results": {"notes": ["No lower state came from starting with parallel or opposed spins."]}, "run_times": {"relaxation_and_ground_state": ["The learned potential PET-OMat, first guess at the structure, which DFT may not use (6 atoms): 10 s on 4 vCPUs (AMD EPYC).", "r²SCAN single point, 9 runs (6 atoms): from 9 s (432 k-points, light settings) to 23 s (432 k-points, spin-polarised, light settings) on 4 vCPUs (AMD EPYC), summing to 2.2 min.", "r²SCAN single point, 4 runs (12 atoms, spin-polarised, light settings): from 10 s (224 k-points) to 13 s (216 k-points) on 16 vCPUs (AMD EPYC), summing to 47 s.", "r²SCAN relaxation (6 atoms, 490 k-points, 6 steps): 12 s on 16 vCPUs (AMD EPYC).", "r²SCAN single point with band energies (6 atoms, 588 k-points, bands at 724 k-points): 12 s on 16 vCPUs (AMD EPYC).", "Together these used 29 vCPU-minutes."]}}